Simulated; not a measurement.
{"formula": "V3AuC", "space_group": "Pm-3m", "property": "Bader charges", "method": {"name": "r²SCAN, with Bader's analysis of the density", "program": "our DFT code", "known_error": "In our tests on over 100 crystals, our DFT code's and VASP's mean charges of an element differed by 0.01 e in the median, and by about 0.3 e at most, in perchlorates, where our DFT code's match a calculation with all the electrons."}, "notes": ["A Bader charge is not an oxidation state: in a salt it's usually smaller, and in an alloy it also counts how the atoms share the space.", "Our own script averages the atoms' charges, and gives any maximum of the density on a bond between two like atoms of a non-metal or metalloid to those atoms.", "Electrons between the atoms, as in an electride, count as an atom's unless the density has a maximum there.", "The values leave out spin–orbit coupling.", "The remaining notes are on the crystal's structure and ground state.", "r²SCAN can give a metal moments that are too large, or that the real one lacks, and can choose the wrong order."], "caution": "The crystal's structure or ground state is in some doubt; see the notes after the results.", "values": {"mean_charges_e": {"V": 1.24, "Au": -1.68, "C": -2.05}, "mean_basin_volumes_Å3": {"V": 9.9, "Au": 23.8, "C": 11.2}}, "structure": {"cell": {"a": 4.013}, "sites": [["V", "3c", 0, 0.5, 0.5], ["Au", "1a", 0, 0, 0], ["C", "1b", 0.5, 0.5, 0.5]], "relaxed_in": "r²SCAN", "starting_structure": "a calculated one from the Alexandria database"}, "ground_state": {"method": "r²SCAN", "program": "our DFT code", "energy_above_hull_meV_per_atom": 23, "magnetic_order": "antiferromagnetic"}, "notes_on_the_results": {"notes": ["The remaining notes are on the crystal's structure and ground state.", "In its magnetic order, a distortion shifts atoms by up to 0.01 Å, which is averaged out in the structure that is given."]}, "run_times": {"this_property": ["Our DFT code, r²SCAN single point with Bader charges (10 atoms, 864 k-points, spin-polarised): 53 s on 16 vCPUs (AMD EPYC)."]}}